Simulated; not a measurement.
{"subject": "A step of wet etching: the Ge–Si bond of GeH(GeH₃)(SiH₃)–SiH₃, attacked in water by OH⁻, with 3 further water molecules", "context": "The cluster is a free molecule that stands for one site of SiGe, with no lattice to hold it. The etchant is met in TMAH, KOH and ammonia baths. Clusters and etchants are crossed systematically, so this needn't be a workable etch, and one step's rate isn't a film's etch rate.", "cluster_smiles": "[SiH3][GeH:1]([GeH3])[SiH3:2]", "etchant_smiles": "[OH-:3]", "numbered_atoms": "1 is the centre, 2 leaves it, and 3 or an atom like it attacks. Protons on N, O, S and halogens are free to move, so the names are of the starting forms.", "total_charge": -1, "method": {"search": "A learned potential (OrbMol-v2), with a correction for the solvent that we fitted to DFT, searched at random for the complexes, intermediates and saddles, with protons passing directly or by way of the other molecules. It kept only paths on which the named etchant breaks the named bond, though a water may bind the centre too, and which leave the cluster's other bonds whole. So an attack by another of the molecules, on another bond or on a capping group may be faster. Most of that search ran on a quicker network that we taught to copy the potential, which then refined the lowest. All structures are closed shells, so no path by way of radicals, or of the solid's own electrons and holes, was searched.", "structures_and_vibrations": "B3LYP-D4 in PySCF, in a C-PCM continuum of water with SMD's radii (but at least 2 Å for metals), then converged the lowest candidates, followed each saddle downhill to both its ends by relaxations in short steps, and gave the vibrations, by differences of its forces. Its basis is def2-SVP on H to F, and def2-TZVP on heavier atoms without the main groups' f functions, with diffuse functions on N, chalcogens and halogens. Every structure, vibration and energy here is from DFT or beyond. ", "energies": "Final energies are single points by PySCF, in the def2-TZVPD basis with density fitting, in SMD's continuum of water at 25 °C, with SMD18's radii for Br and I and at least 2 Å for each metal. Elements past Kr have def2's scalar-relativistic core potentials, and there is no other relativity, no spin–orbit coupling and no counterpoise correction. The second continuum is C-PCM, with 1.2 times the van der Waals radii (1.32 Å for H, and at least 2.4 Å for metals) and no surface tensions. The values in a vacuum are on the same structures. There most ions with two or more negative charges don't bind their last electrons, which only the basis holds in. CCSD(T) is a composite estimate of its basis limit in a vacuum, with ωB97M-V's solvation energy added: Hartree–Fock in quadruple zeta, MP2's correlation extrapolated from triple and quadruple zeta (both by PySCF), and Psi4's DLPNO-CCSD(T) less its local MP2 in triple zeta, with its normal cut-offs, but for a tight one on pairs and looser ones on triples. The bases are jun-cc-pV(n+d)Z for H, B to F and Al to Cl, cc-pwCVnZ for the d block, and aug-cc-pwCVnZ less its highest diffuse shell for the heavier p block, with core potentials from Cu on. The d block's outer cores and the heavier p block's d shells are correlated, and other cores are frozen. On 14 small reactions of ours, the local approximation was 0.014 eV (0.6% of their mean size) from canonical CCSD(T) on average, and at most 0.04 eV (3%), and bound every complex a little too weakly.", "charges_and_bond_orders": "Charges, Wiberg's bond orders (both in intrinsic atomic orbitals) and frontier levels are ωB97M-V's in SMD. Atoms are numbered by their lines in that point's own structure, and angles are in degrees.", "free_energies": "A free energy adds to each method's energy the zero-point and thermal terms of a rigid rotor and harmonic oscillator, with Grimme's free-rotor entropy for soft modes, at 1 mol/L. Each state is the lowest arrangement that was found for it, with no symmetry number or entropy of conformers, so values are for one bond. Changes of conformer and of hydrogen bonds, the moves of protons away from an intermediate's centre or within the reactants' and products' complexes, and a metal's uptake of water are all taken to be fast.", "barriers_and_rates": "The barrier is the largest rise in free energy along the path, from the separate reactants, their complex, or any intermediate that is reached before that rise's top. B3LYP-D4, with estimated thermal terms, judges which minima off the path are so reached. But where such a minimum seemed deep enough to raise the barrier, and its way in lay within about 30 kJ/mol of that top, ωB97M-V at 25 °C settles it for all methods. Every method's barrier is along the path that is lowest by ωB97M-V, which needn't be its own lowest. Rates are Eyring's, with no tunnelling or recrossing. The continuum is that of pure water at 25 °C at every temperature, which is a rough stand-in for a hot or concentrated bath, and its own entropy is counted in the energy. Bringing molecules together costs a gas's entropy here, so a barrier from the separate reactants probably grows too fast with temperature, by roughly 15 kJ/mol in 100 K, and these rates give no reliable activation energy."}, "known_errors": "These calculations missed their check against measurements, in every method. On 31 measured rates of molecules in water, ωB97M-V's barriers are 13 kJ/mol (17%) off on average, which is over a hundredfold in rate. It orders 49 of 53 clearly different pairs of molecules' rates rightly, but its differences are about as far off as the measured ones are large. Against 19 etch rates of Si, Ge and their compounds, each taken as one site's barrier, it's 27 kJ/mol (30%) off, and orders only 16 of 21 clear pairs rightly, so it doesn't predict selectivities. Its 22 activation energies are 30 kJ/mol (51%) too low on average. No molecule tested an oxidation, fluoride's attack on Si, or any bond of Si or Ge but Si–O, and nothing tested HfO₂, ZrO₂, a low-k film or any III–V compound but AlN. For bonds of Ge, ωB97M-V rightly makes SiGe slower than Si in TMAH, but with a barrier 40 kJ/mol (46%) too high. That of Ge in H₂O₂ is 57 (83%) too high, which wrongly makes it slower than Si there, though it really etches far faster. Water's own path also runs in such a bath, so a barrier above water's doesn't mean that this etchant slows the step. In our own tests, three new searches in place of the one, with an earlier and less thorough way of following them up, moved 102 barriers by 4 kJ/mol (6%) on average, 13 of them by over 10, and by at most 26. Converging and vibrating the structures again in a triple-zeta basis on every atom moved 21 smaller cases' barriers by 1.2 kJ/mol (1.4%) on average, and by at most 4. The forces leave out the grid's response. Adding it, on a finer grid, moved 34 structures' free energies by 0.3 kJ/mol on average (0.4% of a typical barrier), and by at most 3.", "separate_reactants": {"about": "The zero of every level is the cluster alone at 1 mol/L, and the etchant together with its waters at 1 mol/L, each in the continuum.", "cluster": {"centre": "Ge2", "centre's_charge": -0.08, "centre's_neighbours": [{"atoms": "Ge2–Si3", "group": "SiH₃, which leaves", "length_ang": 2.39, "bond_order": 0.99, "charge": 0.45}, {"atoms": "Ge2–Si1", "group": "SiH₃", "length_ang": 2.39, "bond_order": 0.99, "charge": 0.45, "angle_from_the_leaving_atom": 110}, {"atoms": "Ge2–Ge4", "group": "GeH₃", "length_ang": 2.44, "bond_order": 0.99, "charge": 0.29, "angle_from_the_leaving_atom": 110}, {"atoms": "Ge2–H8", "group": "H", "length_ang": 1.547, "bond_order": 0.96, "charge": -0.06, "angle_from_the_leaving_atom": 109}], "highest_filled_eV": -9.432, "lowest_empty_eV": 1.057}, "etchant_with_its_waters": {"molecules": "OH⁻ + 3 H₂O", "highest_filled_eV": -9.85}}, "mechanism": "direct: no adduct of the new group was found to lie on the path", "lowest_path_found": [{"point": "the reactants' complex", "molecules": "Ge₂Si₂H₁₀ + OH⁻ + 3 H₂O", "free_energy_at_25_C_kJ_per_mol": {"ωB97M-V": 31.1, "PBE0-D3(BJ)": 30.9, "r²SCAN-D4": 31.1, "LC-ωPBE-D3(BJ)": 31.8, "ωB97M-V in C-PCM": 43.4}, "energy_without_thermal_terms_by_ωB97M-V_kJ_per_mol": -23.7, "centre": "Ge2", "centre's_charge": -0.08, "centre's_neighbours": [{"atoms": "Ge2–Si4", "group": "SiH₃, which leaves", "length_ang": 2.392, "bond_order": 0.99, "charge": 0.44}, {"atoms": "Ge2–Si1", "group": "SiH₃", "length_ang": 2.389, "bond_order": 0.99, "charge": 0.44, "angle_from_the_leaving_atom": 109}, {"atoms": "Ge2–Ge3", "group": "GeH₃", "length_ang": 2.441, "bond_order": 0.99, "charge": 0.28, "angle_from_the_leaving_atom": 109}, {"atoms": "Ge2–H12", "group": "H", "length_ang": 1.545, "bond_order": 0.96, "charge": -0.06, "angle_from_the_leaving_atom": 108}]}, {"point": "held point 1", "what": "No lower saddle was found for this part, in which Ge2–O5 forms, Ge2–Si4 breaks and H22 moves from O5 to O7. In its place this is the structure relaxed with Ge2–Si4 held apart, from which DFT falls to the bonded side when it's let go.", "force_left_on_that_bond_eV_per_ang": 0.1, "free_energy_at_25_C_kJ_per_mol": {"ωB97M-V": 123.4, "PBE0-D3(BJ)": 132.1, "r²SCAN-D4": 133.7, "LC-ωPBE-D3(BJ)": 143.0, "ωB97M-V in C-PCM": 123.7}, "energy_without_thermal_terms_by_ωB97M-V_kJ_per_mol": 64.9, "centre": "Ge2", "centre's_charge": 0.52, "centre's_neighbours": [{"atoms": "Ge2–Si4", "group": "SiH₃, which leaves", "length_ang": 4.307, "bond_order": 0, "charge": -0.33}, {"atoms": "Ge2–Si1", "group": "SiH₃", "length_ang": 2.402, "bond_order": 0.96, "charge": 0.4, "angle_from_the_leaving_atom": 62}, {"atoms": "Ge2–Ge3", "group": "GeH₃", "length_ang": 2.443, "bond_order": 0.96, "charge": 0.27, "angle_from_the_leaving_atom": 91}, {"atoms": "Ge2–O5", "group": "OH", "length_ang": 1.861, "bond_order": 0.69, "charge": -0.84, "hydrogen_bonds_accepted": 1, "angle_from_the_leaving_atom": 162}, {"atoms": "Ge2–H12", "group": "H", "length_ang": 1.537, "bond_order": 0.95, "charge": -0.07, "angle_from_the_leaving_atom": 74}]}, {"point": "intermediate 1", "what": "an intermediate with the bond broken and a new group on the centre", "molecules": "Ge₂SiH₈O + SiH₃⁻ + 3 H₂O", "free_energy_at_25_C_kJ_per_mol": {"ωB97M-V": 113.6, "PBE0-D3(BJ)": 118.6, "r²SCAN-D4": 117.5, "LC-ωPBE-D3(BJ)": 131.7, "ωB97M-V in C-PCM": 112.6}, "energy_without_thermal_terms_by_ωB97M-V_kJ_per_mol": 51.7, "centre": "Ge2", "centre's_charge": 0.49, "centre's_neighbours": [{"atoms": "Ge2–Si4", "group": "SiH₃, which leaves", "length_ang": 4.121, "bond_order": 0, "charge": -0.28}, {"atoms": "Ge2–Si1", "group": "SiH₃", "length_ang": 2.397, "bond_order": 0.97, "charge": 0.41, "angle_from_the_leaving_atom": 67}, {"atoms": "Ge2–Ge3", "group": "GeH₃", "length_ang": 2.437, "bond_order": 0.98, "charge": 0.27, "angle_from_the_leaving_atom": 149}, {"atoms": "Ge2–O6", "group": "OH", "length_ang": 1.848, "bond_order": 0.71, "charge": -0.82, "hydrogen_bonds_accepted": 2, "angle_from_the_leaving_atom": 51}, {"atoms": "Ge2–H12", "group": "H", "length_ang": 1.548, "bond_order": 0.93, "charge": -0.09, "angle_from_the_leaving_atom": 95}]}, {"point": "saddle 1", "what": "Between the two ends of its descents, H23 moves from O7 to Si4.", "unstable_mode_per_cm": "1230i", "that_mode_mostly_changes": ["O7–H23", "Si4–H23"], "free_energy_at_25_C_kJ_per_mol": {"ωB97M-V": 126.7, "PBE0-D3(BJ)": 124.2, "r²SCAN-D4": 114.0, "LC-ωPBE-D3(BJ)": 138.2, "ωB97M-V in C-PCM": 123.1}, "energy_without_thermal_terms_by_ωB97M-V_kJ_per_mol": 75.2, "centre": "Ge2", "centre's_charge": 0.51, "centre's_neighbours": [{"atoms": "Ge2–Si4", "group": "SiH₃, which leaves", "length_ang": 4.113, "bond_order": 0, "charge": 0.03}, {"atoms": "Ge2–Si1", "group": "SiH₃", "length_ang": 2.401, "bond_order": 0.96, "charge": 0.39, "angle_from_the_leaving_atom": 68}, {"atoms": "Ge2–Ge3", "group": "GeH₃", "length_ang": 2.443, "bond_order": 0.96, "charge": 0.24, "angle_from_the_leaving_atom": 139}, {"atoms": "Ge2–O7", "group": "OH", "length_ang": 1.812, "bond_order": 0.8, "charge": -0.89, "hydrogen_bonds_accepted": 2, "angle_from_the_leaving_atom": 44}, {"atoms": "Ge2–H12", "group": "H", "length_ang": 1.553, "bond_order": 0.92, "charge": -0.11, "angle_from_the_leaving_atom": 108}], "other_changing_bonds": [{"atoms": "Si4–H23", "length_ang": 1.815, "bond_order": 0.58}, {"atoms": "O7–H23", "length_ang": 1.266, "bond_order": 0.37}]}, {"point": "the products' complex", "molecules": "Ge₂SiH₇O⁻ + SiH₄ + 3 H₂O", "free_energy_at_25_C_kJ_per_mol": {"ωB97M-V": 33.9, "PBE0-D3(BJ)": 47.5, "r²SCAN-D4": 35.9, "LC-ωPBE-D3(BJ)": 42.1, "ωB97M-V in C-PCM": 39.2}, "energy_without_thermal_terms_by_ωB97M-V_kJ_per_mol": -16.7, "centre": "Ge2", "centre's_charge": 0.54, "centre's_neighbours": [{"atoms": "Ge2–Si4", "group": "SiH₄, which leaves", "length_ang": 4.443, "bond_order": 0, "charge": 0.57}, {"atoms": "Ge2–Si1", "group": "SiH₃", "length_ang": 2.406, "bond_order": 0.95, "charge": 0.38}, {"atoms": "Ge2–Ge3", "group": "GeH₃", "length_ang": 2.46, "bond_order": 0.94, "charge": 0.21}, {"atoms": "Ge2–O6", "group": "O", "length_ang": 1.781, "bond_order": 0.88, "charge": -0.96, "hydrogen_bonds_accepted": 3}, {"atoms": "Ge2–H12", "group": "H", "length_ang": 1.56, "bond_order": 0.91, "charge": -0.12}], "imaginary_modes_counted_as_real_per_cm": ["68i"]}], "barrier": {"at_25_C_kJ_per_mol": {"ωB97M-V": 126.7, "PBE0-D3(BJ)": 132.1, "r²SCAN-D4": 133.7, "LC-ωPBE-D3(BJ)": 143.0, "ωB97M-V in C-PCM": 123.7}, "range_over_the_methods_kJ_per_mol": 19.3, "that_range_as_percent_of_ωB97M-V's_barrier": 15, "by_ωB97M-V_it_runs": "from the separate reactants to saddle 1", "its_parts_by_ωB97M-V_kJ_per_mol": {"energy_in_a_vacuum": 11.8, "the_continuum": 63.4, "zero_point_energy": -3.3, "thermal_enthalpy": -1.3, "minus_T_times_entropy": 56.1}, "the_same_rise_by_the_structures'_B3LYP-D4_kJ_per_mol": 127.7}, "rates": [{"celsius": 25, "barrier_by_ωB97M-V_kJ_per_mol": 126.7, "log10_of_the_rate_per_second_with_1_mol_per_L_of_etchant": {"ωB97M-V": -9.4, "PBE0-D3(BJ)": -10.3, "r²SCAN-D4": -10.6, "LC-ωPBE-D3(BJ)": -12.3, "ωB97M-V in C-PCM": -8.9}, "log10_of_the_dilute_rate_constant_from_the_separate_reactants_by_ωB97M-V_L_per_mol_s": -9.4}, {"celsius": 80, "barrier_by_ωB97M-V_kJ_per_mol": 136.8, "log10_of_the_rate_per_second_with_1_mol_per_L_of_etchant": {"ωB97M-V": -7.4, "PBE0-D3(BJ)": -8.1, "r²SCAN-D4": -8.3, "LC-ωPBE-D3(BJ)": -9.7, "ωB97M-V in C-PCM": -6.8}}], "net_reaction": {"about": "That bond's reaction with the neutral reagent, between separate molecules in the continuum with no explicit water, each at 1 mol/L but for water, which is pure. Against eight measured equilibria, ωB97M-V's net reactions are 28 kJ/mol (109%) too favourable for the four in which HF replaces a borate's OH, and 6 (47%) off on average for the rest.", "smiles": "O + [SiH3][GeH]([SiH3])[GeH3] >> [OH][GeH]([SiH3])[GeH3] + [SiH4]", "free_energy_at_25_C_kJ_per_mol": {"ωB97M-V": 3.4, "PBE0-D3(BJ)": 18.7, "r²SCAN-D4": 7.3, "LC-ωPBE-D3(BJ)": 13.7, "CCSD(T)": 11.7, "ωB97M-V in C-PCM": 4.3}, "energy_without_thermal_terms_by_ωB97M-V_kJ_per_mol": 22.1}, "other_saddles_or_held_points": {"about": "These are the structures' own B3LYP-D4 energies, with no thermal terms, above the reactants' complex. None is on the paths above.", "list": [{"between": ["the reactants' complex", "a side reaction's product"], "is_a_saddle": true, "energy_kJ_per_mol": 59.7, "changing_bonds_ang": ["Ge–Ge 2.65", "Ge–O 2.20", "O–H 1.51", "O–H 1.04"]}]}, "starts_in_the_search": 8793, "series": ["GeH–SiH₃, with SiH₃ or GeH₃ on the centre, in which what changes is the number of GeH₃ groups on the centre", "GeH(GeH₃)(SiH₃)–SiH₃ with each etchant"], "structures_ang": {"the separate cluster": ["Si 0.939 -1.906 0.818", "Ge -0.486 -0.023 0.448", "Si 0.721 2.012 0.784", "Ge -1.411 -0.095 -1.809", "H 0.193 -3.178 0.631", "H 1.500 -1.887 2.195", "H 2.068 -1.877 -0.148", "H -1.654 -0.079 1.461", "H 1.845 2.096 -0.185", "H -0.163 3.190 0.580", "H 1.283 2.078 2.159", "H -2.207 -1.397 -2.033", "H -0.274 -0.036 -2.849", "H -2.354 1.102 -2.052"], "the reactants' complex": ["Si 0.681 -0.189 -2.239", "Ge 0.694 -1.212 -0.080", "Ge 1.989 0.108 1.514", "Si 1.666 -3.391 -0.249", "O -0.097 3.340 -0.014", "O -1.883 0.929 2.420", "O -2.935 -0.139 -1.381", "O -2.313 1.952 0.051", "H -0.087 -1.016 -3.207", "H 2.085 -0.095 -2.724", "H 0.104 1.176 -2.209", "H -0.749 -1.365 0.451", "H 2.290 -0.718 2.782", "H 3.330 0.535 0.883", "H 1.230 1.382 1.945", "H 1.679 -4.068 1.075", "H 3.069 -3.283 -0.732", "H 0.910 -4.244 -1.204", "H 0.514 2.831 0.540", "H -0.921 0.966 2.525", "H -2.056 1.333 1.503", "H -2.698 0.680 -0.826", "H -2.470 -0.869 -0.945", "H -3.070 2.552 0.113", "H -0.962 2.807 0.006"], "held point 1": ["Si 0.697 -0.756 -1.532", "Ge 1.001 0.678 0.370", "Ge 2.929 0.111 1.759", "Si -0.721 -3.210 1.053", "O 1.284 2.395 -0.288", "O -2.880 -0.515 1.064", "O -1.032 3.295 -1.366", "O -2.765 1.166 -1.203", "H 1.460 -0.134 -2.652", "H 1.271 -2.100 -1.280", "H -0.720 -0.878 -1.948", "H -0.266 0.922 1.206", "H 3.096 1.141 2.895", "H 4.209 0.116 0.898", "H 2.752 -1.291 2.372", "H -1.292 -4.243 2.030", "H 0.749 -3.452 1.397", "H -0.755 -4.113 -0.183", "H 2.047 2.432 -0.886", "H -2.753 0.060 0.277", "H -2.171 -1.207 1.007", "H -0.159 3.025 -0.978", "H -1.333 4.036 -0.819", "H -2.129 1.923 -1.244", "H -2.520 0.600 -1.950"], "intermediate 1": ["Si 2.204 -1.334 1.543", "Ge 0.598 -1.259 -0.234", "Ge 1.463 -0.508 -2.384", "Si -1.011 -0.297 3.436", "O -1.690 2.410 -2.646", "O -0.663 0.023 0.195", "O -2.761 0.050 -1.529", "O 0.197 2.505 -0.543", "H 2.551 0.049 1.956", "H 1.714 -2.098 2.718", "H 3.438 -1.997 1.036", "H -0.177 -2.592 -0.374", "H 0.305 -0.246 -3.366", "H 2.391 -1.586 -2.980", "H 2.270 0.794 -2.205", "H -1.155 -1.711 3.993", "H -2.152 0.337 4.231", "H 0.128 0.151 4.348", "H -2.123 1.577 -2.355", "H -0.089 1.610 -0.223", "H -0.850 -0.024 1.196", "H -2.661 -0.742 -2.080", "H -2.026 -0.011 -0.864", "H -0.989 2.540 -1.971", "H 1.087 2.359 -0.897"], "saddle 1": ["Si 0.129 0.606 -2.993", "Ge -0.409 -0.797 -1.120", "Ge 1.310 -2.472 -0.667", "Si -1.156 3.174 -0.351", "O 0.689 -1.465 3.530", "O -1.820 -0.993 2.348", "O -0.557 0.237 0.361", "O 1.754 0.375 1.687", "H 0.386 -0.248 -4.185", "H -0.968 1.550 -3.332", "H 1.360 1.389 -2.710", "H -1.775 -1.500 -1.349", "H 0.974 -3.265 0.613", "H 1.437 -3.473 -1.837", "H 2.684 -1.795 -0.465", "H -1.268 4.146 0.803", "H -2.445 3.444 -1.094", "H -0.148 3.870 -1.236", "H 1.182 -0.854 2.938", "H -0.231 -1.396 3.190", "H -1.387 -0.522 1.573", "H -2.247 -1.771 1.959", "H -0.817 1.442 0.074", "H 0.904 0.344 1.154", "H 2.420 -0.024 1.106"], "the products' complex": ["Si -0.679 2.600 -0.612", "Ge 0.300 0.569 -1.452", "Ge 2.638 0.338 -0.724", "Si 0.027 0.376 2.978", "O 0.317 -2.487 0.810", "O -0.676 -0.838 -0.962", "O -1.039 -2.638 -2.819", "O -3.048 -0.263 -0.050", "H 0.217 3.756 -0.893", "H -0.888 2.535 0.859", "H -1.996 2.881 -1.246", "H 0.311 0.648 -3.010", "H 2.847 -0.920 0.148", "H 3.596 0.222 -1.934", "H 3.103 1.556 0.108", "H -0.069 1.627 3.773", "H -1.311 0.041 2.439", "H 0.499 -0.721 3.859", "H 0.988 0.576 1.871", "H -0.044 -1.825 0.134", "H -0.880 -1.937 -2.103", "H -0.417 -3.349 -2.609", "H 1.235 -2.212 0.945", "H -2.915 -0.054 0.885", "H -2.118 -0.480 -0.396"]}, "run_times": ["search by a learned potential (OrbMol-v2) plus a model of solvation (25 atoms): 614 s on 32 vCPUs (AMD EPYC).", "convergence of saddles, with the descents to their ends, by B3LYP-D4 in C-PCM water, in PySCF, 5 runs (25 atoms): 442 to 1,122 s each on 8 vCPUs (AMD EPYC).", "relaxation of the lowest candidates by B3LYP-D4 in C-PCM water, in PySCF, 3 runs (25 atoms): 490 to 602 s each on 8 vCPUs (AMD EPYC).", "vibrations by B3LYP-D4 in C-PCM water, in PySCF, 6 runs (14 to 25 atoms): 140 to 917 s each on 16 vCPUs (AMD EPYC, Intel Xeon).", "def2-TZVPD single points in PySCF, in four functionals in SMD water, and in ωB97M-V also in C-PCM and a vacuum, 13 runs (3 to 25 atoms): 18 to 1,305 s each on 4 vCPUs (AMD EPYC).", "search by a learned potential (OrbMol-v2) plus a model of solvation, 3 runs (11 to 14 atoms): 17 to 298 s each on 16 vCPUs (AMD EPYC).", "relaxation of the lowest candidates by B3LYP-D4 in C-PCM water, in PySCF, 5 runs (3 to 14 atoms): 15 to 108 s each on 4 vCPUs (AMD EPYC).", "vibrations by B3LYP-D4 in C-PCM water, in PySCF, 4 runs (3 to 12 atoms): 7 to 273 s each on 4 vCPUs (AMD EPYC).", "search by a learned potential (OrbMol-v2) plus a model of solvation, 2 runs (3 to 5 atoms): 10 to 16 s each on 4 vCPUs (AMD EPYC)."]}